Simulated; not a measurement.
{"formula": "LiTl3In2I6", "space_group": "C2/m", "property": "Bader charges", "method": {"name": "r²SCAN+rVV10, with Bader's analysis of the density", "program": "our DFT code", "known_error": "In our tests on over 100 crystals, our DFT code's and VASP's mean charges of an element differed by 0.01 e in the median, and by about 0.3 e at most, in perchlorates, where our DFT code's match a calculation with all the electrons."}, "notes": ["A Bader charge is not an oxidation state: in a salt it's usually smaller, and in an alloy it also counts how the atoms share the space.", "Our own script averages the atoms' charges, and gives any maximum of the density on a bond between two like atoms of a non-metal or metalloid to those atoms.", "The values leave out spin–orbit coupling.", "The remaining notes are on the crystal's structure and ground state.", "Without spin–orbit coupling, the gap in r²SCAN+rVV10 of a halide of Tl or Pb is typically about 10% too narrow.", "With spin–orbit coupling a gap in r²SCAN+rVV10 is usually too narrow, so it needn't be nearer the real one than the gap without."], "structure": {"cell": {"a": 8.444, "b": 14.018, "c": 8.281, "beta": 108.71}, "sites": [["Li", "2a", 0, 0, 0], ["Tl", "2d", 0, 0.5, 0.5], ["Tl", "4h", 0, 0.1805, 0.5], ["In", "4g", 0, 0.3392, 0], ["I", "4i", 0.222, 0, 0.7438], ["I", "8j", 0.2212, 0.1522, 0.2201]], "relaxed_in": "r²SCAN+rVV10", "starting_structure": "a calculated one from the Alexandria database"}, "values": {"mean_charges_e": {"Li": 0.92, "Tl": 0.58, "In": 0.63, "I": -0.65}, "mean_basin_volumes_Å3": {"Li": 4.6, "Tl": 33.8, "In": 31.4, "I": 49.2}}, "ground_state": {"method": "r²SCAN+rVV10", "program": "our DFT code", "energy_above_hull_meV_per_atom": 45, "magnetic_order": "none"}, "run_times": {"this_property": ["Our DFT code, r²SCAN+rVV10 single point with Bader charges (12 atoms, 84 k-points): 23 s on 16 vCPUs (Intel Xeon)."]}}